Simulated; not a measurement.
{"material": "amorphous SiO₂/largely crystalline HfO₂ with an oxide layer of 75% Sm and 25% P", "family": "dipole layers between amorphous silica and largely crystalline hafnia", "design": {"dopant": "Sm", "codopant": "P", "share": 25}, "added_cations_1e14_per_cm2": {"P": 1.81, "Sm": 5.44}, "method": "Learned potentials made this structure. NEP89 quenched the two films, and PET-MAD relaxed them, and then, with every mass set to 25 u, melted the middle of the stack at 5000 K, held it at 3200 K for 4.5 ps, cooled it to 1400 K in 9 ps and then to 100 K, and relaxed it. r²SCAN in our DFT code at 500 eV (PAW, Γ point, dipole correction) then relaxed it for up to 12 steps, towards 0.12 eV/Å. Atoms tagged 0 stayed where the potentials put them, and those tagged 2 moved as one body. The undoped stacks' and crystalline oxides' values were calculated beforehand in our DFT code, with the same PAW files. A threshold shift is the vacuum step of a blank, which is the same stack with a layer of HfO₂, less this stack's. The learned potential is poor for open 4f shells, so it melted Y in place of Sm, and only the DFT relaxation tells the two apart. There Sm is trivalent, with its 4f electrons held in the core, so their levels are left out of the gap. In trials with P alone, no chain of bonds joined the silica to the hafnia in 3 of 16 cells. The shift of such a cell is that of two separate faces with the oxide between them, and not of a bonded gate stack.", "check_against_measurements": "This method missed its check: for six elements, differences between mean shifts were 0.32 V off, where 0.25 was allowed and predicting no change gives 0.44. That supports a large change's direction, and not its size. The other quantities are unchecked. No measured shift was compared for P. No measured shift was compared for Sm.", "limits": "There is no silicon channel, gate metal or fixed charge, and the layer was put at the interface by hand. The potentials have no explicit long-range electrostatics. PET-MAD's energies favour large dipoles more than r²SCAN's do, so it probably exaggerates differences between layers. The slab's free faces can set its gap. The melt's height is fixed by an assumed volume for each oxide, which the added thickness mostly repeats.", "note": "This is one small glass. Its step scatters from glass to glass by 0.6 to 1.2 V, depending on the layer, so only the mean of many is a prediction. A state's shares are as our DFT code divides it among the atoms, and another division would give other shares.", "caution": "Some of these results are doubtful; see the notes after them.", "zero_of_the_shifts": "The blank only adds HfO₂ to HfO₂, which should shift nothing, yet its vacuum step lies 0.26 ± 0.05 V from that of the stack with no layer, for an unknown cause. So the zero of these shifts is unsure by about that much, and those from the blank were mostly more negative than the measured ones.", "threshold_shift_of_all_cells_V": {"mean": -0.531, "standard_error": 0.08, "cells": 126, "mean_from_the_stack_with_no_layer": -0.278}, "r2SCAN": {"vacuum_step_hafnia_less_silica_eV": -1.175, "slab_gap_eV": 4.144, "highest_filled_state_shares": {"O": 0.95, "Si": 0.0, "Hf": 0.05, "P": 0.0, "Sm": 0.0}, "lowest_empty_state_shares": {"O": 0.47, "Si": 0.0, "Hf": 0.44, "P": 0.01, "Sm": 0.08}, "threshold_shift_V": -0.452, "largest_force_left_eV_per_angstrom": 0.08, "dopants": {"P": {"effective_coordination_number": 3.96, "oxygen_bond_angstrom": 1.536, "share_of_its_oxygens_on_Si": 0.0, "share_of_its_oxygens_on_Hf": 0.88}, "Sm": {"effective_coordination_number": 5.18, "oxygen_bond_angstrom": 2.312, "share_of_its_oxygens_on_Si": 0.41, "share_of_its_oxygens_on_Hf": 0.72}}, "Si_O_Si_bridges": 42, "oxygens_on_one_Si": 12, "O_O_bonds": 0}, "structure_from_the_learned_potentials": {"cell_angstrom": [10.5, 10.5, 30.0], "elements": "O O O Si O Si Si Si O O O O O O Si O Si Si O O O O O O Si O Si O O Si Si Si O Si O O O Si Si O O O O O O O O Si O O O Si O Si O O O O O O Si O Si O Si O Si O Si O Si O O O O O O O Hf O O O O O O Hf Hf Hf O Hf O Hf O O Hf O O O O O O O O O O Hf O O Hf O O O O Hf O Hf Hf O O O O Hf O Hf O O Hf O O O Hf Hf O O Hf Hf Hf Hf O Hf Hf O O Hf O P Sm O O Sm Sm O O Sm O Sm O O O Sm P O O O O O", "tags": "1010001111111110011110001100010101011111001110111010111000000010011100001121121121221222111112221212112112221122111122222121122111112122222122211111111111111111111111", "positions_angstrom": [[4.439, 5.922, 10.766], [4.009, 0.845, 5.984], [0.321, 3.065, 11.333], [4.506, 9.771, 6.099], [3.148, 3.468, 6.451], [2.521, 4.906, 7.048], [3.11, 5.339, 10.04], [8.249, 3.059, 9.034], [5.389, 8.892, 14.9], [0.489, 8.195, 10.632], [9.034, 4.274, 12.845], [10.412, 8.218, 15.0], [1.894, 6.344, 9.998], [8.986, 7.347, 12.737], [4.451, 5.324, 15.1], [4.399, 2.02, 8.344], [7.486, 9.611, 6.29], [5.421, 3.096, 9.128], [5.756, 0.397, 12.649], [5.22, 2.828, 10.676], [7.006, 8.739, 12.121], [7.993, 0.663, 6.149], [10.472, 0.589, 6.533], [8.596, 8.468, 5.876], [5.665, 9.552, 11.741], [7.14, 6.379, 10.91], [9.773, 7.464, 6.432], [3.448, 8.718, 5.388], [9.188, 4.302, 8.561], [1.714, 3.331, 12.116], [3.411, 1.947, 7.046], [8.009, 7.688, 11.441], [0.634, 7.739, 5.542], [9.555, 4.12, 11.318], [2.069, 1.305, 7.705], [4.429, 8.69, 12.391], [4.523, 0.498, 18.161], [9.238, 7.257, 14.364], [0.806, 6.694, 11.134], [3.217, 5.583, 16.158], [2.666, 6.396, 6.34], [0.243, 10.16, 8.929], [8.643, 8.451, 10.124], [2.664, 4.114, 11.058], [10.08, 5.595, 10.873], [9.349, 5.873, 6.359], [5.646, 9.755, 10.118], [4.185, 8.305, 13.961], [1.369, 6.608, 12.609], [8.902, 1.745, 8.427], [6.809, 2.673, 8.453], [9.834, 4.478, 7.073], [5.847, 4.747, 9.048], [10.066, 4.27, 14.072], [8.318, 3.341, 10.622], [1.863, 9.152, 7.228], [10.144, 7.732, 8.009], [6.03, 9.548, 5.517], [9.42, 3.087, 6.267], [0.948, 4.583, 7.222], [9.185, 1.55, 6.827], [3.348, 5.159, 8.405], [5.834, 6.102, 9.937], [7.209, 9.273, 7.853], [2.166, 7.961, 6.113], [5.899, 5.213, 15.749], [10.112, 8.683, 9.367], [2.369, 8.186, 17.172], [1.078, 0.036, 7.589], [4.611, 9.432, 7.697], [5.838, 8.989, 8.651], [5.655, 7.423, 9.04], [9.358, 5.882, 19.922], [2.717, 8.687, 14.499], [1.731, 4.321, 24.56], [4.052, 3.962, 14.287], [0.349, 0.752, 20.858], [4.17, 0.812, 24.61], [10.4, 2.387, 16.791], [1.122, 7.772, 20.906], [1.766, 2.574, 22.603], [0.285, 3.93, 20.97], [1.73, 0.821, 24.556], [6.982, 7.816, 24.561], [5.76, 0.846, 20.893], [5.607, 4.315, 23.087], [0.359, 4.318, 23.084], [8.276, 6.064, 24.184], [6.992, 9.784, 18.744], [9.304, 3.889, 19.507], [3.63, 2.627, 17.042], [6.47, 2.814, 20.47], [5.191, 4.342, 21.073], [4.172, 4.314, 24.611], [5.607, 0.813, 23.088], [9.42, 0.817, 24.612], [8.332, 2.115, 19.963], [1.768, 9.566, 22.602], [1.127, 4.005, 13.573], [9.423, 4.316, 24.61], [9.471, 3.18, 15.087], [2.889, 0.884, 20.346], [9.739, 2.569, 22.794], [4.17, 1.134, 14.774], [7.398, 4.562, 19.91], [8.274, 9.564, 24.186], [9.744, 9.569, 22.797], [4.49, 2.564, 22.797], [1.737, 9.794, 20.472], [0.561, 9.321, 18.799], [7.017, 6.066, 22.601], [9.742, 6.066, 22.791], [7.39, 10.012, 15.979], [6.742, 8.268, 16.534], [8.848, 3.528, 17.539], [2.268, 4.658, 17.763], [8.272, 2.566, 24.187], [4.492, 9.563, 22.794], [7.018, 9.56, 22.603], [6.982, 4.318, 24.557], [1.732, 7.815, 24.554], [2.701, 2.401, 14.994], [1.768, 6.063, 22.598], [5.383, 9.776, 19.735], [7.9, 7.297, 15.225], [4.492, 6.064, 22.794], [0.356, 0.82, 23.087], [5.71, 7.804, 20.723], [0.686, 2.848, 18.643], [2.802, 4.062, 19.68], [7.453, 6.749, 19.98], [1.695, 2.522, 20.433], [9.424, 7.814, 24.607], [3.373, 8.795, 19.433], [0.359, 7.815, 23.082], [5.61, 7.813, 23.087], [3.023, 6.063, 24.183], [3.022, 2.565, 24.186], [4.172, 7.813, 24.611], [0.041, 7.343, 19.353], [3.024, 9.562, 24.185], [7.016, 2.564, 22.604], [6.979, 0.815, 24.557], [6.08, 0.507, 14.833], [3.473, 6.44, 18.653], [3.503, 7.904, 18.128], [8.985, 10.499, 19.335], [7.286, 7.034, 18.088], [1.443, 3.665, 16.213], [0.834, 9.688, 16.391], [3.597, 5.763, 20.767], [0.838, 5.92, 18.093], [2.628, 2.198, 12.82], [7.275, 3.568, 15.894], [1.254, 1.145, 15.615], [4.991, 2.501, 12.692], [5.408, 2.796, 18.758], [6.712, 2.317, 14.189], [10.034, 5.79, 14.688], [1.763, 6.77, 14.649], [4.856, 1.89, 17.66], [8.848, 8.297, 20.012], [4.883, 8.259, 17.611], [9.8, 0.566, 17.328], [6.009, 1.821, 16.615], [4.205, 6.627, 14.1]]}, "structure_after_r2SCAN": {"cell_angstrom": [10.5, 10.5, 30.0], "elements": "O O O Si O Si Si Si O O O O O O Si O Si Si O O O O O O Si O Si O O Si Si Si O Si O O O Si Si O O O O O O O O Si O O O Si O Si O O O O O O Si O Si O Si O Si O Si O Si O O O O O O O Hf O O O O O O Hf Hf Hf O Hf O Hf O O Hf O O O O O O O O O O Hf O O Hf O O O O Hf O Hf Hf O O O O Hf O Hf O O Hf O O O Hf Hf O O Hf Hf Hf Hf O Hf Hf O O Hf O P Sm O O Sm Sm O O Sm O Sm O O O Sm P O O O O O", "tags": "1010001111111110011110001100010101011111001110111010111000000010011100001121121121221222111112221212112112221122111122222121122111112122222122211111111111111111111111", "positions_angstrom": [[4.53, 5.842, 10.74], [4.009, 0.845, 5.984], [0.283, 3.056, 11.206], [4.506, 9.771, 6.099], [3.148, 3.468, 6.451], [2.521, 4.906, 7.048], [3.144, 5.388, 10.025], [8.217, 3.061, 8.972], [5.207, 9.016, 14.647], [0.432, 8.217, 10.612], [9.009, 4.386, 12.664], [10.21, 8.29, 14.828], [2.032, 6.508, 10.015], [8.966, 7.363, 12.543], [4.349, 5.538, 14.97], [4.399, 2.02, 8.344], [7.486, 9.611, 6.29], [5.448, 3.14, 8.99], [5.821, 0.39, 12.589], [5.322, 2.927, 10.543], [6.794, 8.54, 12.012], [7.993, 0.663, 6.149], [10.472, 0.589, 6.533], [8.596, 8.468, 5.876], [5.592, 9.566, 11.672], [7.227, 6.279, 10.745], [9.773, 7.464, 6.432], [3.448, 8.718, 5.388], [9.188, 4.302, 8.561], [1.661, 3.358, 12.003], [3.411, 1.947, 7.046], [7.939, 7.664, 11.304], [0.634, 7.739, 5.542], [9.548, 4.153, 11.155], [2.069, 1.305, 7.705], [4.204, 8.876, 12.214], [4.368, 0.702, 18.04], [9.125, 7.278, 14.162], [0.824, 6.726, 11.066], [3.158, 5.69, 16.074], [2.666, 6.396, 6.34], [0.243, 10.16, 8.929], [8.582, 8.515, 10.058], [2.617, 4.163, 10.979], [10.171, 5.586, 10.694], [9.349, 5.873, 6.359], [5.648, 9.817, 10.062], [3.946, 8.479, 13.776], [1.302, 6.608, 12.563], [8.902, 1.745, 8.427], [6.818, 2.718, 8.273], [9.834, 4.478, 7.073], [5.845, 4.784, 8.846], [10.001, 4.331, 13.911], [8.266, 3.347, 10.554], [1.863, 9.152, 7.228], [10.144, 7.732, 8.009], [6.03, 9.548, 5.517], [9.42, 3.087, 6.267], [0.948, 4.583, 7.222], [9.185, 1.55, 6.827], [3.348, 5.159, 8.405], [5.874, 6.054, 9.842], [7.209, 9.273, 7.853], [2.166, 7.961, 6.113], [5.8, 5.635, 15.626], [10.074, 8.704, 9.348], [2.055, 8.177, 17.046], [1.078, 0.036, 7.589], [4.611, 9.432, 7.697], [5.838, 8.989, 8.651], [5.655, 7.423, 9.04], [9.26, 6.182, 19.96], [2.507, 8.869, 14.379], [1.735, 4.579, 24.405], [4.095, 4.124, 14.205], [0.334, 1.003, 20.714], [4.174, 1.07, 24.455], [10.353, 2.596, 16.624], [0.976, 8.02, 20.753], [1.77, 2.832, 22.448], [0.319, 4.177, 20.79], [1.734, 1.079, 24.402], [6.987, 8.073, 24.406], [5.694, 1.188, 20.796], [5.612, 4.573, 22.932], [0.364, 4.575, 22.93], [8.28, 6.322, 24.03], [6.756, 10.118, 18.809], [9.35, 4.255, 19.305], [3.596, 2.839, 16.902], [6.503, 3.095, 20.296], [5.252, 4.618, 20.915], [4.177, 4.572, 24.456], [5.611, 1.071, 22.933], [9.425, 1.074, 24.458], [8.381, 2.48, 19.814], [1.772, 9.823, 22.448], [1.063, 4.04, 13.44], [9.428, 4.574, 24.455], [9.387, 3.244, 14.905], [2.887, 1.015, 20.213], [9.743, 2.826, 22.64], [4.133, 1.267, 14.672], [7.376, 4.835, 19.596], [8.278, 9.821, 24.031], [9.748, 9.827, 22.642], [4.495, 2.821, 22.642], [1.635, 9.998, 20.291], [0.465, 9.564, 18.645], [7.022, 6.324, 22.446], [9.746, 6.324, 22.636], [7.17, 9.876, 15.953], [6.473, 8.078, 16.202], [8.86, 3.793, 17.356], [2.184, 4.737, 17.681], [8.277, 2.824, 24.032], [4.497, 9.82, 22.64], [7.023, 9.818, 22.449], [6.986, 4.576, 24.402], [1.736, 8.072, 24.399], [2.677, 2.573, 14.869], [1.773, 6.32, 22.443], [5.16, 10.1, 19.724], [7.741, 7.246, 14.914], [4.497, 6.321, 22.639], [0.361, 1.077, 22.932], [5.575, 8.012, 20.601], [0.739, 3.011, 18.457], [2.847, 4.17, 19.544], [7.319, 6.976, 19.81], [1.681, 2.701, 20.293], [9.428, 8.072, 24.452], [3.242, 8.94, 19.177], [0.364, 8.073, 22.927], [5.615, 8.071, 22.932], [3.028, 6.321, 24.028], [3.027, 2.823, 24.031], [4.177, 8.071, 24.456], [-0.069, 7.553, 19.174], [3.028, 9.82, 24.03], [7.02, 2.822, 22.449], [6.984, 1.072, 24.402], [6.013, 0.544, 14.785], [3.292, 6.566, 18.461], [3.308, 8.01, 17.898], [8.847, 10.77, 19.143], [7.072, 7.197, 17.905], [1.374, 3.891, 16.023], [0.688, 9.857, 16.139], [3.527, 6.025, 20.627], [0.612, 5.856, 18.13], [2.605, 2.268, 12.726], [7.177, 3.796, 15.784], [1.216, 1.371, 15.464], [5.019, 2.57, 12.592], [5.394, 2.98, 18.603], [6.724, 2.346, 14.135], [9.911, 5.829, 14.568], [1.611, 6.823, 14.677], [4.794, 2.064, 17.54], [8.723, 8.502, 19.687], [4.599, 8.31, 17.199], [9.65, 0.804, 17.08], [5.951, 1.919, 16.514], [3.993, 6.799, 13.954]]}, "notes_on_the_results": {"known_limit": "Where our DFT code holds a lanthanide's 4f shell in the core, it uses pslibrary's PAW files with an added f projector. That projector was set by agreement with VASP, so a repeat in VASP isn't wholly independent. "}, "run_times": ["melt and quench of 2 cells with the learned potential PET-MAD, 64 runs (166 atoms): 2,978 to 6,451 s each on 4 vCPUs (AMD EPYC, Intel Xeon).", "r²SCAN relaxation in our DFT code, 128 runs (166 atoms): 169 to 1,270 s each on 16 vCPUs (AMD EPYC, Intel Xeon).", "HSE06 single point in our DFT code, 3 runs (166 atoms): 434 to 578 s each on 16 vCPUs (AMD EPYC)."]}